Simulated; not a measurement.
{"formula": "Nb6RuPt", "space_group": "Pm-3", "property": "plasma frequency and Fermi velocity", "method": {"name": "r²SCAN", "program": "The DFT code and BoltzTraP2 26.3.1", "known_error": "In our tests on 28 metals, its plasma frequencies missed the measured ones by 13% in the median and were mostly too high, most of all in the magnets Fe and FeSn, at 1.7 and 2.6 times the measured."}, "notes": ["BoltzTraP2 interpolated the bands from 589 irreducible k-points. The sums over the Fermi surface are at 300 K, without spin–orbit coupling. The plasma frequency is Drude's, unscreened. All electrons are taken to have one mean free path λ, which isn't calculated. Correlations that make electrons heavier are left out."], "values": {"plasma_frequency_eV": 3.77, "rms_fermi_velocity_1e5_m_per_s": 4.07, "resistivity_times_mean_free_path_1e-16_ohm_m2": 15.5}, "structure": {"cell": {"a": 5.159}, "sites": [["Nb", "6f", 0.2476, 0, 0.5], ["Ru", "1a", 0, 0, 0], ["Pt", "1b", 0.5, 0.5, 0.5]], "relaxed_in": "r²SCAN", "starting_structure": "a calculated one, made by putting other elements into a structure from the Materials Project or the Crystallography Open Database and relaxing it with the learned potential PET-OMat"}, "ground_state": {"method": "r²SCAN", "program": "dft", "energy_above_hull_meV_per_atom": 0, "magnetic_order": "none"}, "notes_on_the_results": {"notes": ["On their own k-mesh, these sums have 0.56 states per eV and atom at the Fermi level."]}, "run_times": {"this_property": ["r²SCAN single point with band energies, 2 runs (8 atoms, 432 k-points): 11 s (bands at 45 k-points) and 14 s (bands at 90 k-points) on 4 vCPUs (AMD EPYC).", "r²SCAN single point with band energies, 5 runs (8 atoms, 432 k-points): from 12 s to 12 s (both of those: bands at 320 k-points) on 16 vCPUs (AMD EPYC), summing to 60 s.", "BoltzTraP2, band interpolation and Boltzmann transport, 4 runs (8 atoms): from 3 s (6 bands, 45 irreducible k-points) to 7 s (7 bands, 589 irreducible k-points) on 4 vCPUs (AMD EPYC), summing to 19 s.", "Together these used 19 vCPU-minutes."]}}